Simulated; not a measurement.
{"formula": "Ti5AuSb3", "space_group": "P6_3/mcm", "property": "relaxed structure and formation energy", "method": {"name": "r²SCAN", "program": "dft", "known_error": "On compounds other than oxides and halides in our tests, it missed measured formation enthalpies by 0.06 eV per atom and volumes by 1.6% on average. Its competing phases and elements may have used any of our builds. Put on one zero, their energies agreed within 0.13 meV per atom in nine of ten, but about one magnetic run in fifty ended in another state."}, "notes": ["A learned potential took the relaxation's first steps, and DFT finished it. No distortion of lower symmetry was looked for, except any that an order of spins or orbitals brings, so the crystal may be unstable against one.", "The values with spin–orbit coupling rest on a further run, with no atom moved. All the others leave it out.", "The hull is built from a list of measured and predicted phases of these elements, in the same method. Most of those were relaxed by a learned potential and then loosely by DFT, which in a few left the potential's cell as it was.", "In our tests the cohesive energies of 22 transition metals missed by 0.4 eV per atom on average, and a compound carries its elements' errors in proportion.", "The states at the Fermi level are averaged over about 0.1 eV.", "A label such as Ti1 counts that element's sites, in the structure's order.", "The formation energy is relative to ω-Ti (lower in r²SCAN than its usual form), fcc Au and rhombohedral Sb.", "Our list of phases has no other structure of this formula, so none was compared."], "values": {"formation_energy_eV_per_atom": -0.566, "energy_above_hull_meV_per_atom": 0, "cohesive_energy_eV_per_atom": 4.4, "band_gap_eV": 0.0, "states_at_fermi_level_per_eV_per_atom": 0.43, "unenhanced_sommerfeld_coefficient_mJ_per_K2_per_mol_of_atoms": 1.02, "density_g_per_cm3": 8.07, "volume_Å3_per_atom": 18.34, "magnetic_order": "none", "formation_energy_with_spin_orbit_eV_per_atom": -0.572, "band_gap_with_spin_orbit_eV": 0.0, "states_at_fermi_level_with_spin_orbit_per_eV_per_atom": 0.44, "dimensions_of_bonding": 3, "is_polar": false, "nearest_neighbours_Å": {"Ti–Au": 2.71, "Ti–Ti": 2.78, "Ti–Sb": 2.79}, "neighbours": {"Ti1": "8 Ti (2 at 2.78 and 6 at 3.31 Å) and 6 Sb at 2.93 Å", "Ti2": "2 Au at 2.71 Å, 5 Sb (1 at 2.79, 2 at 2.84 and 2 at 2.91 Å) and 4 Ti at 3.31 Å", "Au": "6 Ti at 2.71 Å and 2 Au at 2.78 Å", "Sb": "9 Ti at 2.79 to 2.93 Å"}, "shortest_distances_of_other_pairs_Å": {"Sb–Sb": 3.4, "Au–Sb": 3.45}, "lowest_mixture_of_other_formulas": [{"formula": "Ti10AuSb5", "space_group": "I422", "share_of_atoms": 0.593, "formation_energy_eV_per_atom": -0.568, "structure_is_by_analogy": true}, {"formula": "TiSb", "space_group": "P6_3/mmc", "share_of_atoms": 0.296, "formation_energy_eV_per_atom": -0.567, "structure_is_from": "the Materials Project"}, {"formula": "TiAu2", "space_group": "Cmcm", "share_of_atoms": 0.111, "formation_energy_eV_per_atom": -0.489, "structure_is_from": "our own calculations"}], "energy_above_that_mixture_meV_per_atom": -7}, "structure": {"cell": {"a": 8.274, "c": 5.567}, "sites": [["Ti", "4d", "1/3", "2/3", 0], ["Ti", "6g", 0.2808, 0, 0.25], ["Au", "2b", 0, 0, 0], ["Sb", "6g", 0.6182, 0, 0.25]], "relaxed_in": "r²SCAN", "before_relaxation": {"source": "a guess, made by putting other elements into another crystal's structure, and relaxing or resizing it with learned potentials", "space_group": "P6_3/mcm", "cell": {"a": 8.292, "c": 5.541}, "sites": [["Ti", "4d", "1/3", "2/3", 0], ["Ti", "6g", 0.2818, 0, 0.25], ["Au", "2b", 0, 0, 0], ["Sb", "6g", 0.6164, 0, 0.25]]}}, "notes_on_the_results": {"notes": ["The relaxed crystal is itself among the listed phases, one built by analogy with a form of Ti₅CuSb₃.", "No lower state came from starting with parallel or opposed spins."]}, "run_times": {"relaxation_and_ground_state": ["The learned potential PET-MAD, first guess at the structure, which DFT may not use (18 atoms): 14 s on 4 vCPUs (AMD EPYC).", "r²SCAN single point, 5 runs (18 atoms): from 16 s (36 k-points, spin-polarised) to 31 s (324 k-points) on 4 vCPUs, summing to 1.8 min.", "r²SCAN single point, 8 runs (spin-polarised, light settings): from 10 s (18 atoms, 175 k-points) to 48 s (36 atoms, 126 k-points) on 16 vCPUs, summing to 2.9 min.", "r²SCAN relaxation, 2 runs (18 atoms): 10 s (175 k-points, 5 steps) and 17 s (324 k-points, 4 steps) on 16 vCPUs.", "r²SCAN single point with band energies (18 atoms, 175 k-points, bands at 78 k-points): 15 s on 16 vCPUs (AMD EPYC).", "r²SCAN single point with density of states (18 atoms, 96 k-points, 768-point k-mesh for the density of states): 14 s on 16 vCPUs (AMD EPYC).", "r²SCAN+SOC single point with density of states (18 atoms, 96 k-points, 768-point k-mesh for the density of states): 52 s on 16 vCPUs (AMD EPYC).", "Together these used 83 vCPU-minutes."]}}